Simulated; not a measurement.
{"formula": "SrMg2S3", "space_group": "P-3m1", "property": "point defect", "of": {"defect": "Li on Sr's site"}, "method": {"name": "r²SCAN supercell at one k-point, searched from several starting structures in PBEsol, corrected for its size, and set against HSE06's band edges", "program": "VASP 6.6.1, with our DFT code for the band edges and the permittivity, and pydefect 0.10.1 for the correction", "known_error": "Twenty-four acceptors' levels were 0.26 eV from measured ones on average, and mostly too deep; formation energies were 0.5 eV off for Schottky and Frenkel pairs, nearly all in halides, and a like calculation of neutral oxygen vacancies was 0.8 eV off."}, "notes": ["Charges from +1 to −1 were calculated, in a supercell of 54 atoms whose images lie 11.6 Å apart. There, at one mean-value k-point, away from Γ, VASP relaxed eleven defect structures with PBEsol, and then, with r²SCAN, the best at each charge that the defect held. A relaxation stops, often at its first step in the second functional, once it is predicted to gain under 4 meV more in the first or 8 meV in the second, and that gain is counted. One that runs out of steps may have up to 50 meV left. The size correction (after Kumagai and Oba) uses a static permittivity of 13.7 to 15.2 by axis.", "This Li has no valence electron left to give once the defect's charge is −1, so at +1 the further holes are on the host's atoms. Only the nearest neighbours are listed, so longer bonds may be left out. HSE06 often makes so wide a gap too narrow, by a few tenths of an eV or, in the widest, by over 2 eV, so levels may lie further from one edge or both than is given, and one just inside the true gap may be missed. The edges' error also passes into the formation energies of charged states, and of those with a shallow or localised carrier.", "The remaining notes are on the crystal's structure and ground state.", "The gap in r²SCAN is typically 20 to 30% too narrow, by our tests."], "caution": "Some of these results are doubtful; see the notes after them.", "values": {"host_band_gap_eV": 3.54, "stable_charges": [1, -1], "transition_levels": [{"charges": "+1/-1", "above_valence_band_eV": 0.61, "below_conduction_band_eV": 2.93}], "formation_energy_with_fermi_level_at_valence_band_top_eV": {"+1": -0.17, "-1": 1.04}, "formation_energy_with_fermi_level_in_mid_gap_eV": -0.72, "growth_for_these_energies": {"favours_the_defect": "most", "chemical_potentials_from_elements_at_0_K_eV": {"Li": -2.27, "Sr": -4.93}, "in_equilibrium_with": ["the phases into which the crystal would decompose, in its place", "elemental S", "solid SrS from the Materials Project", "solid Li₂S from the Materials Project"]}}, "structure": {"cell": {"a": 3.875, "c": 9.542}, "sites": [["Sr", "1a", 0, 0, 0], ["Mg", "2d", "1/3", "2/3", 0.3461], ["S", "1b", 0, 0, 0.5], ["S", "2d", "1/3", "2/3", 0.8029]], "relaxed_in": "r²SCAN", "starting_structure": "a calculated one from the Open Quantum Materials Database"}, "ground_state": {"method": "r²SCAN", "program": "our DFT code", "energy_above_hull_meV_per_atom": 76, "magnetic_order": "none"}, "notes_on_the_results": {"notes": ["Aligned by the mean electrostatic potential, HSE06's valence-band top lies 0.43 eV below r²SCAN's, and its conduction-band bottom 0.12 eV above r²SCAN's, whose gap is 2.99 eV with the supercell's settings. Unless it is said below, a deep level stays put while those edges move, so its depth changes by that edge's shift.", "The level (+1/−1) takes more than one electron at once (negative U), and there the charge 0 lies 0.11 eV higher with its hole self-trapped (and its self-interaction taken out).", "At a charge of −1, it has 6 S at 2.67 to 3.12 Å, where Sr had 6 S at 2.92 Å, and lies 0.3 Å off the site. At a charge of +1, it has 5 S at 2.48 to 2.74 Å, where Sr had 6 S at 2.92 Å (of which 1 S is now 3.69 Å away), and lies 0.8 Å off the site, and 2 S atoms have moved 1.0 Å towards the defect's site, and two S have formed a bond of 2.13 Å.", "These energies put the crystal 76 meV per atom above its competing phases of other formulas, so it is taken as level with them, which narrows the chemical potentials' range or fixes them.", "The following capture's numbers are only for information, and aren't settled, since one of its two states is never stable. At a charge of 0 the defect can capture an electron from the conduction-band bottom, which frees 3.03 eV. The atoms then move, by 3.9 amu^½ Å in mass-weighted distance, and give 1.10 eV to phonons, so the emission peaks at 1.94 eV. Of that relaxation, 0.26 eV is the correction for the cell's size, mostly for the ions' polarisation beyond it. The motion and its forces are only those within the cell. By the forces that set off that motion, the phonons' mean energy is 28 meV, and so the Huang–Rhys factor is 40. That makes the band 0.41 eV wide at half its height in the cold, and 0.59 eV at 300 K. The two states' parabolas cross 0.86 eV up, which is the classical barrier to capture without light. Any error in HSE06's gap passes into these energies. This capture is at the level (0/−1), 0.50 eV above the valence-band top and 3.03 eV below the conduction-band bottom. That isn't among the levels above, since the state at a charge of 0 misses being stable by 0.11 eV where it comes nearest. In that state the hole traps itself. It is shared by two S, which close from 3.80 to 3.15 Å and hold 42% of its orbital each.", "With the Fermi level at the valence-band top, the formation energy is 0.54 eV at a charge of 0. By these runs that charge is never stable.", "With the Fermi level less than 0.17 eV above the valence-band top, or less than 2.49 eV below the conduction-band bottom, its energy is below zero, so it would form until it had pushed the Fermi level back. No growth is in equilibrium with so unstable a crystal. Its own atoms' chemical potentials are on average 0.08 eV higher than those that are used, and one element's may be many times that, which would shift the formation energies, but not the levels."]}, "run_times": {"this_property": ["Our DFT code, r²SCAN single point (6 atoms, 72 k-points): 7 s on 4 vCPUs (Intel Xeon).", "Our DFT code, HSE06 single point with band energies (6 atoms, 50 k-points, bands at 2 k-points): 9 s on 16 vCPUs (AMD EPYC).", "Our DFT code, r²SCAN single point with band energies (6 atoms, 144 k-points, bands at 4 k-points): 8 s on 4 vCPUs (Intel Xeon).", "Our DFT code, r²SCAN DFPT Γ-point phonons, permittivity and Born charges with their ground state (6 atoms, 72 k-points, further k-points of its own for the field's response): 21 s on 4 vCPUs (Intel Xeon).", "pydefect, finite-size charge corrections, 20 runs: 2 to 4 s each on 4 vCPUs (AMD EPYC), summing to 57 s.", "Its runs, timed or not, include those on the perfect crystal, and any on an element, but not those behind its hull of competing phases."]}}